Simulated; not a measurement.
{"material": "amorphous Si₃₃Te₆₇", "family": "selector and phase-change alloys", "design": {"base": "Te", "second": "Si", "second_percent": 33, "third": null, "third_percent": 0, "fourth": null, "fourth_percent": 0}, "nominal_atomic_percent": {"Si": 33.0, "Te": 67.0}, "method": "One cell of this glass, which learned potentials quenched from the melt and DFT then relaxed. One cell's values scatter about the glass's. The melts were cooled under a load, which was chosen to bring six trial glasses near their measured densities. So fast a quench leaves more disorder than a real glass has, and the composition may really crystallise or unmix. VASP then calculated the cells in r²SCAN+rVV10 at one k-point, without spin. A cell counts as relaxed if no force is over 0.15 eV/Å. A learned potential proposes how the ions follow a strain or a field, and directions in which it slides are pinned. That can leave one cell's modulus a fifth too high. The moduli are Voigt's averages, an upper bound. Neighbours are counted within 0.4 Å of the sum of their covalent radii but not across four-membered rings, and their means are over the atoms. The mean bond length averages each kind of bond's median. The formation energy is from the elements' crystals and molecules, whose runs had their own cutoff and k-meshes, with no correction. The electrons' responses are plain r²SCAN's. The spectrum is of independent electrons on a finer mesh, with the empty bands raised by HSE06's shift. Tauc's line is fitted where α is 100,000 to 400,000 per cm. The index is at 1550 nm, from that spectrum alone. The index leaves out the defects' absorption, below the Tauc gap or under 0.25 eV in r²SCAN. A nearly gapless cell's index can be a fifth from the others'.", "check_against_measurements": {"summary": "Against measurements on chalcogenide films and glasses, this method's mean error, and its root-mean-square error in a change, were: density 3% low and 4% (32 cases, and 1 with no value); Young's modulus 14% low and 20% (32 cases); index 7% high and 11% (18 cases); dielectric constant κ 4% high and 24% (8 cases, and 2 with no value); Tauc gap 22% low and 29% (27 cases). Over amorphous materials of all sorts, they were 1% high and 2% for 50 bond lengths, and 1% high and 13% for 53 coordination numbers. Between like materials the Tauc gap did no better than predicting no change. There were too few cases to judge dielectric constant κ. No formation energy or thermal conductivity was compared.", "properties": {"density": {"bar": "met", "least_change_taken_as_resolved": "10%"}, "Young's modulus": {"bar": "missed, with an error in a change of 20%, against a bar of 13% and 44% for predicting no change", "least_change_taken_as_resolved": "22%"}, "refractive index": {"bar": "missed, with an error in a change of 11%, against a bar of 3.5% and 22% for predicting no change", "least_change_taken_as_resolved": "13%"}, "mean bond length": {"bar": "missed, with an error in a change of 2.7% among films, against a bar of 2% and 22% for predicting no change", "least_change_taken_as_resolved": "4%"}, "mean coordination number": {"bar": "missed, with an error in a change of 13% (15% among films), against a bar of 10% and 69% for predicting no change", "least_change_taken_as_resolved": "17%"}}, "failed": {"Tauc gap, between like materials": "an error in a change of 29%, against a bar of 9% and 24% for predicting no change"}}, "atoms_in_the_cell": {"Si": 33, "Te": 67}, "density_g_per_cm3": 4.38, "youngs_modulus_gpa": 17.121, "mean_coordination": 2.66, "mean_bond_length_angstrom": 2.544, "formation_energy_ev_per_atom": 0.023, "static_dielectric_constant": 10.53, "refractive_index": 2.912, "tauc_gap_ev": 1.35, "bulk_modulus_gpa": 13.247, "shear_modulus_gpa": 6.664, "electronic_dielectric_constant": 8.071, "hse06_gap_between_levels_at_gamma_ev": 1.184, "failures": [], "structure_from_the_learned_potential": {"cubic_cell_side_angstrom": 15.273, "positions_angstrom": {"Si": [[6.452, 7.22, 1.227], [13.555, 14.112, 0.595], [7.275, 9.36, 6.96], [0.03, 14.904, 9.024], [13.621, 8.394, 4.202], [0.455, 1.948, 8.632], [0.561, 14.107, 1.314], [4.2, 12.886, 0.738], [5.698, 15.172, 13.19], [9.108, 6.837, 9.101], [5.077, 4.507, 2.881], [6.167, 2.813, 6.058], [2.775, 7.727, 10.177], [14.449, 10.954, 1.79], [2.954, 2.298, 12.168], [11.047, 4.275, 11.077], [8.129, 9.834, 14.278], [12.012, 2.06, 10.786], [0.645, 2.658, 12.519], [6.657, 11.924, 5.142], [9.844, 13.399, 0.653], [0.855, 8.673, 7.107], [8.557, 15.119, 5.914], [14.684, 2.293, 0.849], [9.842, 0.631, 13.24], [14.017, 4.93, 3.82], [3.376, 0.721, 10.452], [8.014, 3.389, 4.732], [1.799, 9.761, 10.645], [13.436, 0.866, 14.725], [7.687, 5.776, 7.565], [11.971, 14.934, 7.899], [0.532, 8.025, 3.397]], "Te": [[3.802, 1.111, 14.253], [15.269, 9.433, 12.317], [0.523, 12.553, 3.262], [5.815, 0.049, 10.667], [5.717, 7.374, 7.349], [7.282, 3.385, 2.348], [1.903, 13.913, 10.436], [15.052, 3.736, 10.351], [4.818, 10.75, 2.004], [0.435, 14.214, 6.601], [11.644, 8.079, 12.329], [1.375, 1.132, 1.966], [2.101, 9.218, 4.958], [11.312, 2.25, 14.498], [13.599, 8.5, 6.72], [12.504, 10.445, 3.31], [6.287, 11.606, 7.627], [13.158, 13.888, 9.881], [7.921, 6.811, 11.327], [9.509, 9.116, 8.123], [7.618, 1.317, 14.297], [1.77, 6.549, 8.191], [4.193, 4.399, 11.456], [9.907, 1.733, 4.985], [1.061, 5.568, 3.009], [0.196, 4.149, 14.547], [5.058, 8.898, 10.096], [12.281, 6.59, 3.141], [3.986, 3.505, 4.944], [13.573, 11.827, 14.827], [2.984, 1.861, 8.259], [5.648, 9.182, 15.0], [3.765, 10.778, 11.803], [11.69, 14.15, 2.298], [8.994, 5.625, 5.411], [8.537, 4.051, 11.46], [7.537, 9.685, 4.471], [13.049, 2.884, 2.692], [13.649, 8.135, 10.447], [15.261, 2.359, 6.158], [0.53, 8.954, 1.071], [4.389, 14.57, 2.662], [11.386, 5.781, 9.041], [7.986, 15.001, 1.426], [12.067, 5.467, 13.089], [8.222, 10.541, 11.986], [8.51, 13.333, 4.092], [9.66, 13.858, 7.827], [6.106, 0.302, 6.39], [11.942, 2.158, 8.188], [10.389, 13.505, 13.485], [14.019, 4.859, 6.328], [1.973, 12.873, 14.835], [6.059, 5.406, 14.759], [3.746, 4.481, 0.723], [9.064, 7.441, 14.372], [4.231, 12.53, 4.531], [2.444, 6.424, 12.323], [6.776, 3.582, 8.373], [13.062, 13.951, 5.831], [1.262, 10.806, 8.424], [8.863, 7.336, 1.864], [9.594, 0.934, 10.816], [5.193, 6.981, 3.375], [14.98, 0.351, 12.843], [9.309, 10.934, 1.032], [5.91, 12.836, 14.123]]}}, "structure_relaxed_by_dft": {"cubic_cell_side_angstrom": 15.315, "positions_angstrom": {"Si": [[6.456, 7.253, 1.248], [13.543, 14.149, 0.637], [7.12, 9.3, 6.955], [0.048, 14.895, 9.061], [13.685, 8.323, 4.271], [0.434, 1.889, 8.659], [0.513, 14.125, 1.312], [4.156, 12.901, 0.713], [5.728, 15.198, 13.234], [9.117, 6.855, 9.1], [5.127, 4.473, 2.919], [6.2, 2.76, 6.154], [2.7, 7.769, 10.276], [14.453, 10.939, 1.858], [2.972, 2.257, 12.215], [11.258, 4.401, 10.962], [8.234, 9.857, 14.327], [12.191, 2.138, 10.866], [0.648, 2.568, 12.529], [6.574, 11.981, 5.213], [9.865, 13.414, 0.667], [0.961, 8.626, 7.098], [8.604, 15.112, 6.016], [14.697, 2.251, 0.828], [9.899, 0.646, 13.248], [14.02, 4.837, 3.856], [3.401, 0.689, 10.5], [8.018, 3.311, 4.796], [1.811, 9.889, 10.63], [13.423, 0.836, 14.765], [7.666, 5.756, 7.624], [12.069, 14.902, 7.997], [0.514, 7.941, 3.364]], "Te": [[3.823, 1.099, 14.299], [15.205, 10.519, 12.072], [0.491, 12.571, 3.28], [5.868, 0.103, 10.721], [5.624, 7.279, 7.402], [7.299, 3.285, 2.402], [1.934, 13.922, 10.477], [15.045, 3.674, 10.38], [4.812, 10.781, 1.984], [0.458, 14.245, 6.614], [11.572, 8.388, 12.034], [1.34, 1.104, 1.968], [2.159, 9.057, 4.906], [11.363, 2.27, 14.511], [13.752, 8.442, 6.787], [12.556, 10.389, 3.422], [6.07, 11.51, 7.667], [13.268, 13.786, 9.931], [8.066, 6.866, 11.395], [9.417, 9.093, 7.977], [7.673, 1.264, 14.359], [1.759, 6.523, 8.302], [4.216, 4.367, 11.527], [9.939, 1.701, 5.099], [0.961, 5.477, 2.893], [0.155, 4.088, 14.522], [5.037, 8.88, 10.138], [12.269, 6.52, 3.276], [4.039, 3.51, 5.011], [13.473, 11.829, 14.991], [2.976, 1.832, 8.311], [5.703, 9.261, 15.051], [3.809, 10.79, 11.845], [11.687, 14.161, 2.354], [8.923, 5.572, 5.441], [8.754, 4.12, 11.528], [7.309, 9.706, 4.463], [13.036, 2.833, 2.663], [13.311, 9.547, 10.299], [0.052, 2.245, 6.157], [0.484, 8.966, 1.073], [4.379, 14.584, 2.642], [11.357, 5.783, 8.832], [8.009, 15.02, 1.434], [12.503, 5.847, 12.677], [8.236, 10.642, 12.06], [8.506, 13.333, 4.19], [9.73, 13.843, 7.912], [6.149, 0.25, 6.518], [12.115, 2.074, 8.246], [10.429, 13.548, 13.548], [14.165, 4.776, 6.355], [1.923, 12.936, 14.842], [6.125, 5.425, 14.823], [3.811, 4.483, 0.745], [9.16, 7.442, 14.438], [4.181, 12.636, 4.567], [2.544, 6.397, 12.409], [6.871, 3.531, 8.462], [13.106, 13.952, 5.898], [1.577, 10.773, 8.27], [8.856, 7.438, 1.882], [9.676, 1.039, 10.839], [5.225, 6.95, 3.415], [14.996, 0.267, 12.922], [9.341, 10.956, 1.092], [5.908, 12.861, 14.171]]}}, "run_times": ["melt and quench on a learned NEP in LAMMPS, and an anneal on PET-MAD-S 1.6, 6 runs (100 atoms): 842 to 1,155 s each on 4 vCPUs (AMD EPYC).", "r²SCAN+rVV10 relaxation in VASP, 6 runs (100 atoms): 373 to 2,117 s each on 16 vCPUs (AMD EPYC, Intel Xeon).", "r²SCAN response to a field in VASP, 4 runs (100 atoms): 985 to 1,985 s each on 16 vCPUs (AMD EPYC, Intel Xeon).", "r²SCAN+rVV10 force constants in VASP, 4 runs (100 atoms): 432 to 917 s each on 16 vCPUs (AMD EPYC, Intel Xeon).", "r²SCAN+rVV10 elastic constants in VASP, 6 runs (100 atoms): 802 to 1,339 s each on 16 vCPUs (AMD EPYC, Intel Xeon).", "HSE06 levels in VASP, 4 runs (100 atoms): 133 to 202 s each on 16 vCPUs (AMD EPYC, Intel Xeon).", "r²SCAN optical spectrum in VASP, 4 runs (100 atoms): 479 to 814 s each on 16 vCPUs (AMD EPYC)."]}